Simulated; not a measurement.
{"property": "XPS core-level shifts at a defect", "host": "zircon, ZrSiO₄", "formula": "ZrSiO4", "space_group": "I4_1/amd", "defect": "P on a site of Si next to Y on a site of Zr", "symbol": "P_Si–Y_Zr(0)", "charge": 0, "series": ["Core-level shifts of P in zircon, ZrSiO₄", "Core-level shifts of Y in zircon, ZrSiO₄", "Core-level shifts of the host's atoms around a guest on a site of Si next to Y on a site of Zr in zircon, ZrSiO₄"], "method": "Every value is calculated by DFT, and not measured, in the plane-wave PAW program VASP 6.6.1. The cell has 180 sites, on a lattice from r²SCAN in our DFT code, with one mean-value k-point, a cutoff of 410 eV and the PAW files O, P_GW, Si_GW, Y_sv and Zr_sv. The start is the lowest state of this charge in an earlier search of many sites, shapes and spins, in r²SCAN and HSE06. Its relaxation is in the meta-GGA r²SCAN, as a closed shell. That state's bonds, charges and core levels are used to choose at most three atoms, within 5.5 Å of the defect. On that structure, r²SCAN, the screened hybrid HSE06 and the GGA PBEsol give each one's binding energy as the difference of two total energies (ΔSCF), without and with a whole core hole. Its electron leaves the cell, the valence electrons relax, and the atoms and the other core electrons are held. The hole has no spin, and there is no spin–orbit coupling. Such an energy holds a constant of the PAW file, so only its shift is given, from a reference in the same supercell. Our own code aligns each cell with the perfect one by its far atoms' core levels, and takes out the potential of a charged defect's images, as Kumagai and Oba's point charges (Phys. Rev. B 89, 195205) in the crystal's calculated static permittivity. Bader charges are from critic2, with the smooth valence density summed in the whole density's basins, so they can differ from all-electron ones. The warm-ups start from neutral atoms' density, which in a charged cell draws a harmless warning from VASP's mixer (BRMIX).", "definitions": "A positive shift is to a higher binding energy. It's that between two peaks of one sample, with one Fermi level, in the limit of few defects. A defect that moves the Fermi level also moves all the peaks together, which isn't counted. A charged defect's own potential is counted, with no screening by free carriers or by a nearby defect of the other sign. The initial-state part is from the Kohn–Sham core level in the ground state, and the screening part is the rest, which is negative where the electrons screen the hole better than at the reference. The final state is the one that an SCF with a closed shell reached, and there are no satellites, widths or intensities. Few atoms lie beside a dilute defect, so a shift doesn't show that its peak could be seen. A small v is a vacancy.", "lab_check": "This method missed its lab check, whose mark was a mean miss of 25%. On 36 shifts of a host's atom with one or two known bonds changed, r²SCAN's mean miss was 0.63 eV, or 56% of the measured shifts' mean size (59% in HSE06 and 52% in PBEsol). Of the 34 that were measured at 0.3 eV or more, it gave 33 the right sign and 1 almost no shift, but it gave the smaller shift of Si–H in silicon the wrong sign. All are lines of O, C, Si, Ge or As, so no metal's line was checked, and none was measured at a lone defect in a bulk crystal. They are of the same bond at a surface, at an interface or in a film, where its strain, screening and charge differ. Our shift was too large in 13 of the 14 where our defect was charged (mostly O–H), and too small in 15 of the 22 where it was neutral. On 6 shifts between two forms of a guest, mostly in heavily doped or implanted samples, r²SCAN's mean miss was 2.55 eV (89%), with every sign right. Most of that miss is from two shifts in SiO₂ between forms of opposite charge, which it made about 2.5 times too large.", "known_error": "In our tests in r²SCAN, a cell about twice as large moved 35 shifts at 16 charged defects by a mean 0.02 eV (1.5% of their mean size) and at most 0.08, and 12 shifts at 6 neutral ones by a mean 0.04 eV (6%) and at most 0.15, at a deep defect in silicon. A cutoff of 600 eV with harder PAW files for the light elements moved 20 shifts by a mean 0.01 eV (0.7%). Like atoms' core levels in the perfect cells differ by up to 0.04 eV, and mostly by under 0.01, so a shift of under 0.1 eV means little. Searching 61 defects again, with three times the random moves, found a lower state at 7 of their 183 stable charges (4%).", "notes": ["In our tests on a few gas molecules, the frozen core of this PAW file for P made P 2p shifts about 8% larger than all-electron ΔSCF's in PySCF."], "lines": [{"line": "P 2p", "atom": "P1", "which": "the defect's own P", "neighbours_in_r²SCAN": "4 O at 1.53 to 1.55 Å", "Bader_charge_in_r²SCAN_e": 3.75, "against": "the line of P_Si(+1) in the same crystal", "shift_eV": {"r²SCAN": -0.4, "HSE06": -0.42, "PBEsol": -0.39}, "agreement_between_methods": "The three methods agree on the sign. They span 0.03 eV, or 7% of their mean size.", "parts_in_r²SCAN_eV": {"initial_state": -0.43, "screening": 0.03}, "alignment_and_images_included_in_r²SCAN_eV": -0.3, "reference_sites_in_r²SCAN": [{"neighbours": "4 O at 1.54 Å", "Bader_charge_e": 3.75}]}, {"line": "Y 3d", "atom": "Y2", "which": "the defect's own Y", "neighbours_in_r²SCAN": "8 O at 2.22 to 2.44 Å", "Bader_charge_in_r²SCAN_e": 2.3, "against": "the line of Y_Zr(-1) in the same crystal", "shift_eV": {"r²SCAN": 0.45, "HSE06": 0.47, "PBEsol": 0.44}, "agreement_between_methods": "The three methods agree on the sign. They span 0.03 eV, or 7% of their mean size.", "parts_in_r²SCAN_eV": {"initial_state": 0.43, "screening": 0.02}, "alignment_and_images_included_in_r²SCAN_eV": 0.25, "reference_sites_in_r²SCAN": [{"neighbours": "8 O at 2.23 to 2.38 Å", "Bader_charge_e": 2.3}]}, {"line": "O 1s", "atom": "O3", "which": "the O whose bonds the defect changes most, or one of several such, which is on or near a site of its own, 1.5 Å from the nearest part of the defect", "neighbours_in_r²SCAN": "1 P at 1.53 Å, 1 Zr at 2.23 Å and 1 Y at 2.44 Å", "Bader_charge_in_r²SCAN_e": -1.51, "against": "the line of O in the perfect crystal", "shift_eV": {"r²SCAN": 0.91, "HSE06": 0.91, "PBEsol": 0.85}, "agreement_between_methods": "The three methods agree on the sign. They span 0.06 eV, or 7% of their mean size.", "parts_in_r²SCAN_eV": {"initial_state": 0.62, "screening": 0.29}, "alignment_and_images_included_in_r²SCAN_eV": -0.05, "reference_sites_in_r²SCAN": [{"neighbours": "1 Si at 1.62 Å and 2 Zr at 2.13 to 2.28 Å", "Bader_charge_e": -1.48}]}], "structure_in_r²SCAN": {"shape": "One P lies on a 4-fold site of Si, with 4 O at 1.53 to 1.55 Å. One Y lies on an 8-fold site of Zr, with 8 O at 2.22 to 2.44 Å. Those two atoms are 3.05 Å apart.", "largest_force_eV_per_Å": 0.01, "triplet_above_the_closed_shell_at_this_structure_and_k_point_eV": 5.31, "nearest_and_most_shifted_atoms": {"columns": "atom, x, y and z (Å from the defect's middle), Bader charge (e), and initial-state shift (eV; O 1s, P 2p, Si 2p, Y 3d and Zr 3d) from its own site in the perfect crystal, or for one of the defect's own atoms from its reference", "rows": ["P1 0.000 0.000 -1.526 +3.75 -0.43", "Y2 0.000 0.000 1.526 +2.30 +0.43", "O3 -1.209 0.001 -0.588 -1.51 +0.62", "O4 1.208 0.000 -0.587 -1.51 +0.61", "O5 -0.002 -1.184 -2.524 -1.49 +0.85", "O6 0.002 1.184 -2.524 -1.49 +0.85", "O7 -2.200 0.004 1.858 -1.50 -0.37", "O8 -0.002 -2.182 1.090 -1.51 -0.46", "O9 0.002 2.182 1.089 -1.51 -0.46", "O10 2.200 -0.003 1.858 -1.50 -0.38", "O11 0.001 1.260 3.512 -1.50 -0.36", "O12 0.000 -1.260 3.512 -1.50 -0.36", "Si13 0.000 0.000 4.522 +3.19 -0.23", "Zr14 0.000 0.000 -4.529 +2.75 +0.18", "O15 2.076 0.000 -4.050 -1.48 +0.07", "O16 -2.076 0.000 -4.050 -1.48 +0.07"]}, "references": {"P_Si(+1)": "One P lies on a 4-fold site of Si, with 4 O at 1.54 Å.", "Y_Zr(-1)": "One Y lies on an 8-fold site of Zr, with 8 O at 2.23 to 2.38 Å."}, "primitive_cell_Å": ["3.3114 3.3114 2.9940", "-3.3114 -3.3114 2.9940", "3.3114 -3.3114 -2.9940"], "supercell_matrix": [[-3, -2, -2], [2, 0, -1], [0, -1, 2]], "nearest_image_Å": 13.8}, "run_times": ["r²SCAN relaxation in VASP, with core levels and a triplet's single point, 3 runs (180 atoms): 1,176 to 1,321 s each on 16 vCPUs (AMD EPYC, Intel Xeon).", "r²SCAN relaxation of the perfect cell in VASP, with core levels (180 atoms): 726 s on 16 vCPUs (AMD EPYC).", "r²SCAN single point in VASP, and its Bader charges in critic2, 4 runs (180 atoms): 317 to 495 s each on 16 vCPUs (AMD EPYC, Intel Xeon).", "r²SCAN single points without a core hole and with each, in VASP, from a semilocal warm-up, 4 runs (180 atoms): 641 to 1,321 s each on 16 vCPUs (AMD EPYC).", "HSE06 single point without a core hole, in VASP, from a semilocal warm-up, 4 runs (180 atoms): 1,410 to 2,620 s each on 16 vCPUs (AMD EPYC, Intel Xeon).", "HSE06 single point with a core hole, in VASP, from a semilocal warm-up, 6 runs (180 atoms): 1,510 to 2,772 s each on 16 vCPUs (AMD EPYC).", "PBEsol single points without a core hole and with each, in VASP, from a semilocal warm-up, 4 runs (180 atoms): 291 to 687 s each on 16 vCPUs (AMD EPYC, Intel Xeon).", "PBEsol single point without a core hole, in VASP, from a semilocal warm-up (180 atoms): 254 s on 16 vCPUs (AMD EPYC)."]}